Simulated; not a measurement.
{"formula": "Li3BiO4", "space_group": "P4_2/mnm", "property": "electric field gradients and quadrupole couplings", "method": {"name": "r²SCAN", "program": "dft", "known_error": "In our tests on 74 crystals, 83 quadrupole couplings of various elements lay typically 10% from the measured ones, and within 25% four times in five, though small ones can be far off."}, "notes": ["The gradients are for atoms at rest. Vzz is the tensor's principal value of largest size. A coupling is the size of eQVzz/h, for the isotope's tabulated quadrupole moment Q (Stone, IAEA, INDC(NDS)-0833, 2021, and for Bi arXiv:2503.19488). A site's number counts its element's sites in the structure's order. The gradients are calculated with harder PAW data than usual, which can change the gradients at elements other than Bi by about a tenth.", "Spin–orbit coupling is left out, which can move the gradients at and beside Bi. In our tests it moved some heavy elements' by next to nothing, and Bi's in Bi₂Se₃ by over half.", "The remaining notes are on the crystal's structure and ground state.", "The gap in r²SCAN is typically 20 to 30% too narrow, by our tests."], "values": {"sites": {"Li1": {"Vzz_1e21_V_per_m2": 0.03, "asymmetry": 0.25, "isotope": "7Li", "quadrupole_coupling_size_MHz": 0.029, "highest_NQR_line_MHz": 0.014}, "Li2": {"Vzz_1e21_V_per_m2": 0.107, "asymmetry": 0.68, "isotope": "7Li", "quadrupole_coupling_size_MHz": 0.104, "highest_NQR_line_MHz": 0.056}, "Bi": {"Vzz_1e21_V_per_m2": 27.8, "asymmetry": 0.19, "Vzz_axis": "along c (towards a neighbouring O)", "isotope": "209Bi", "quadrupole_coupling_size_MHz": 284, "highest_NQR_line_MHz": 47.2}, "O1": {"Vzz_1e21_V_per_m2": 13.1, "asymmetry": 0.06, "isotope": "17O", "quadrupole_coupling_size_MHz": 8.08, "highest_NQR_line_MHz": 2.42}, "O2": {"Vzz_1e21_V_per_m2": -8.77, "asymmetry": 0.77, "isotope": "17O", "quadrupole_coupling_size_MHz": 5.43, "highest_NQR_line_MHz": 1.49}, "O3": {"Vzz_1e21_V_per_m2": 12.3, "asymmetry": 0.02, "isotope": "17O", "quadrupole_coupling_size_MHz": 7.61, "highest_NQR_line_MHz": 2.28}}}, "structure": {"cell": {"a": 8.711, "c": 4.233}, "sites": [["Li", "4f", 0.131, 0.131, 0], ["Li", "8i", 0.1028, 0.6121, 0], ["Bi", "4f", 0.3661, 0.3661, 0], ["O", "4g", 0.1242, 0.8758, 0], ["O", "4g", 0.3878, 0.6122, 0], ["O", "8i", 0.1329, 0.379, 0]], "relaxed_in": "r²SCAN", "starting_structure": "a calculated one from the Materials Project"}, "ground_state": {"method": "r²SCAN", "program": "dft", "energy_above_hull_meV_per_atom": 0, "magnetic_order": "none"}, "notes_on_the_results": {"notes": ["By Löwdin's projections, Bi's p orbital along the axis of Vzz holds 0.58 electrons, and the two across it 0.59 each on average. These counts move charge from anions to cations, so they compare only between sites with like neighbours, and to about 0.03 electron. In our tests an imbalance of under 0.2 electron followed the gradient poorly."]}, "run_times": {"this_property": ["r²SCAN single point with electric field gradients (32 atoms, 108 k-points, 800 eV cutoff): 50 s on 4 vCPUs (AMD EPYC).", "r²SCAN single point (32 atoms, 108 k-points): 28 s on 4 vCPUs (AMD EPYC).", "Together these used 5.2 vCPU-minutes."]}}